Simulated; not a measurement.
{"formula": "CsPrS2", "space_group": "R-3m", "property": "band gap under pressure", "method": {"name": "r²SCAN+rVV10, from cells of slightly less and more volume with the shape and atoms relaxed, at 0 K", "program": "our DFT code", "known_error": "In our tests of r²SCAN on nine mostly stiff crystals without moments, the gap's dE/d ln V was on average 1.0 eV from the measured one and its dE/dP 7 meV per GPa, though a soft crystal's error per GPa can be many times that; none of those tests used our PAW files with 4f in the core."}, "notes": ["With 4f held in the core, the band edges are those of the other electrons, and the real crystal may have a 4f level between them.", "The remaining notes are on the crystal's structure and ground state.", "Pr is calculated as trivalent, with its 4f electrons held in the core, so their moment and levels are left out. Its PAW file is pslibrary's, regenerated with an added f projector that was set by agreement with VASP.", "The gap in r²SCAN+rVV10 is usually too narrow, but the 4f levels that are left out, above all Pr's and Tb's, can really lie inside a wide gap, and make the real one narrower still."], "structure": {"cell": {"a": 4.242, "c": 24.194}, "sites": [["Cs", "3a", 0, 0, 0], ["Pr", "3b", 0, 0, 0.5], ["S", "6c", 0, 0, 0.23]], "relaxed_in": "r²SCAN+rVV10", "starting_structure": "a calculated one from the Materials Project"}, "values": {"gap_slope_with_pressure_meV_per_GPa": -39.9, "gap_slope_with_log_volume_eV": 1.72, "least_direct_gap_slope_with_log_volume_eV": 1.87, "hydrostatic_bulk_modulus_GPa": 43.2}, "ground_state": {"method": "r²SCAN+rVV10", "program": "our DFT code", "energy_above_hull_meV_per_atom": 0, "band_gap_eV": 2.41, "magnetic_order_without_4f_moments": "none"}, "notes_on_the_results": {"notes": ["With 2% less and more volume (steps of 0.02 in ln V), and the shape and atoms relaxed, the pressure changes by +0.90 and −0.83 GPa, which is a bulk modulus of 43.2 GPa. Each 1% of volume changes a by 0.34% and c by 0.33%.", "The r²SCAN+rVV10 gap changes by −36 meV when squeezed and by +33 meV when stretched, so dE/d ln V is 1.72 eV and dE/dP is −39.9 meV per GPa.", "The least direct gap changes by −40 meV when squeezed and by +35 meV when stretched, so its dE/d ln V is 1.87 eV and its dE/dP is −43.4 meV per GPa."]}, "run_times": {"this_property": ["Our DFT code, r²SCAN+rVV10 relaxation in a fixed cell, 5 runs (4 atoms, 392 k-points): from 10 s (1 step) to 16 s (3 steps) on 4 vCPUs (AMD EPYC), summing to 64 s.", "Our DFT code, r²SCAN+rVV10 single point with band energies, 3 runs (4 atoms, bands at 39 k-points): from 7 s (100 k-points) to 7 s (81 k-points) on 4 vCPUs (AMD EPYC), summing to 21 s.", "Together these used 5.7 vCPU-minutes."]}}